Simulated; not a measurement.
{"formula": "CsMgFe2Cl8", "space_group": "P-1", "property": "magnetic ground state among collinear orders", "method": {"name": "r²SCAN+U+rVV10 (U = 2.5 eV on Fe)", "program": "dft", "known_error": "On oxides and halides with a U in our tests, it told rightly whether a magnet has a net moment or is an antiferromagnet in 158 of 184, missed measured ordered moments by 0.3 μB on average, and gave an order to 10 of 11 that really have none. Its competing phases and elements may have used any of our builds. Put on one zero, their energies agreed within 0.13 meV per atom in nine of ten, but about one magnetic run in fifty ended in another state."}, "notes": ["The moments are spins alone, and a site's is that within a sphere whose radius is about 0.4 of its atom's shortest bond.", "A label such as Fe1 counts that element's sites, in the structure's order.", "In our tests on five chlorides and bromides, the gap in r²SCAN with a U was up to 1.5 eV too narrow.", "With a U, an order of the d orbitals can distort a crystal far more than it really does."], "caution": "Some of these results are doubtful; see the notes after them.", "structure": {"cell": {"a": 6.329, "b": 9.29, "c": 11.795, "alpha": 96.4, "beta": 97.36, "gamma": 104.02}, "sites": [["Cs", "2i", 0.1244, 0.4365, 0.1807], ["Mg", "2i", 0.2456, 0.9959, 0.2364], ["Fe", "2i", 0.1364, 0.8057, 0.5516], ["Fe", "2i", 0.3702, 0.1986, 0.9428], ["Cl", "2i", 0.0717, 0.7938, 0.3595], ["Cl", "2i", 0.1021, 0.9806, 0.8626], ["Cl", "2i", 0.1967, 0.1986, 0.3985], ["Cl", "2i", 0.2335, 0.608, 0.5958], ["Cl", "2i", 0.2699, 0.7884, 0.099], ["Cl", "2i", 0.3012, 0.4074, 0.8829], ["Cl", "2i", 0.3947, 0.0126, 0.6323], ["Cl", "2i", 0.4528, 0.193, 0.143]], "relaxed_in": "r²SCAN+U+rVV10 (U = 2.5 eV on Fe)", "starting_structure": "a calculated one from the Alexandria database"}, "values": {"magnetic_order": "antiferromagnetic", "kind_of_order_is_decided_in_this_method": false, "net_moment_μB_per_formula_unit": 0.0, "site_moments_μB": {"Fe1": [3.88, -3.88], "Fe2": [3.47, -3.47], "Cl7": [0.13, -0.13], "Cl2": [0.03, -0.03], "Cl4": [0.18, -0.18], "Cl6": [0.06, -0.06], "Cl1": [0.13, -0.13], "Cl3": [0.12, -0.12]}}, "ground_state": {"method": "r²SCAN+U+rVV10", "program": "dft", "energy_above_hull_meV_per_atom": 79}, "notes_on_the_results": {"notes": ["By their coarse meshes of k-points, the list's energies can be several meV off.", "The runs in the list of orders had another structure, spin state or filling of the orbitals than the ground state, so their energies don't measure the coupling of its spins.", "The crystal's relaxation began in space group C2/m with 12 atoms in the primitive cell, and didn't keep that symmetry.", "The magnetic order is undecided, since the lowest states are too close to rank with confidence. One of them has a net moment of 9.0 μB per formula unit, and the values are for another. Spins are opposed in all of the Fe1–Fe1 pairs at 4.58 Å and in none of the Fe2–Fe2 pairs at 4.65 Å. The spins form (−1 1 2) layers 2.2 Å apart, two up and two down.", "This is the lowest state found from 26 collinear starts. The list's distances and energies, per Fe, are from rougher runs with fewer k-points, on one structure from earlier in the search, far from the final one. With the two compared states relaxed and with the full k-points, this state lies 0.9 meV per Fe below parallel spins. The list leaves out further states, from +8.3 up.", "Parallel spins gain 82 meV per Fe by a distortion that changes the crystal's symmetry, to which an opposed order led, and the comparison allows for that.", "The electrons with a U may settle in several states, and this is the lowest that a search found in this cell. The orbitals with a U have less symmetry than the starting structure, and the atoms were free to follow."]}}